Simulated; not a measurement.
{"formula": "Fr2U3S8", "space_group": "C2/m", "property": "relaxed structure and formation energy", "method": {"name": "r²SCAN+rVV10", "program": "dft", "known_error": "On compounds of Pa to Cm in our tests, with or without rVV10, it missed over 50 measured formation enthalpies by 0.07 to 0.08 eV per atom and 147 volumes by 2.2% on average."}, "notes": ["DFT took every step of the relaxation. No distortion of lower symmetry was looked for, except any that an order of spins or orbitals brings, so the crystal may be unstable against one.", "The values with spin–orbit coupling rest on a further run, with no atom moved and the spins started along c. All the others leave it out. With Pa to Cm we haven't tested the coupling's effect on the formation energy against measurement, and it can differ much between functionals and between programs.", "The hull is built from a list of measured and predicted phases of these elements, in the same method. Most of those were relaxed by a learned potential and then loosely by DFT, which in a few left the potential's cell as it was.", "A label such as U1 counts that element's sites, in the structure's order.", "Our list of phases has no other structure of this formula, so none was compared.", "Nearly all the compounds of Fr from which the hull is built are copies of like elements' compounds, so a missing competing phase is likelier than usual.", "A partly filled 5f shell has several states in r²SCAN, and a calculation can end in one that is up to 0.1 eV per atom above the lowest, with another gap and another ranking of the magnetic orders.", "The moments on uranium are the spins alone, without the orbital moment, which opposes the spin and is usually as large or larger. The real moments on uranium, and their order, may be quite different, or they may vanish.", "Francium and uranium have no stable isotopes, so this crystal is radioactive.", "Its gap is called direct or indirect in the zone of the magnetic cell, which is twice as large as the crystal's primitive cell and folds its bands. r²SCAN puts the filled 5f levels of uranium too high and the empty ones too low, so the real gap may be much wider than r²SCAN's.", "Its two gaps alone don't show whether spin–orbit coupling has inverted the bands.", "r²SCAN+rVV10 can choose the wrong magnetic order, or give one to a crystal that really has none."], "values": {"formation_energy_eV_per_atom": -1.611, "energy_above_hull_meV_per_atom": 31, "band_gap_eV": 0.25, "gap_is_direct": true, "least_direct_gap_eV": 0.25, "density_g_per_cm3": 5.21, "volume_Å3_per_atom": 34.73, "magnetic_order": "antiferromagnetic", "kind_of_order_is_decided_in_this_method": true, "net_moment_μB_per_formula_unit": 0.0, "formation_energy_with_spin_orbit_eV_per_atom": -1.63, "band_gap_with_spin_orbit_eV": 0.18, "dimensions_of_bonding": 3, "is_polar": false, "nearest_neighbours_Å": {"U–S": 2.59, "Fr–S": 3.48}, "neighbours": {"Fr": "6 S at 3.48 to 3.67 Å [distorted FrS₆ trigonal prism]", "U1": "6 S (4 at 2.59 and 2 at 2.68 Å) [US₆ octahedron, angles 82 to 98°]", "U2": "6 S (2 at 2.60, 2 at 2.63 and 2 at 2.78 Å) [US₆ octahedron, angles 80 to 99°]", "S1": "3 U (1 at 2.68 and 2 at 2.78 Å) and 1 Fr at 3.60 Å", "S2": "2 U at 2.60 Å (98° apart) and 1 Fr at 3.51 Å", "S3": "2 U at 2.59 and 2.63 Å (102° apart) and 2 Fr at 3.48 and 3.67 Å"}, "shortest_distances_of_other_pairs_Å": {"U–U": 3.92}, "lowest_mixture_of_other_formulas": [{"formula": "FrU2S5", "space_group": "Immm", "share_of_atoms": 0.739, "formation_energy_eV_per_atom": -1.673, "structure_is_by_analogy": true}, {"formula": "Fr4U3S10", "space_group": "I4/mmm", "share_of_atoms": 0.262, "formation_energy_eV_per_atom": -1.554, "structure_is_by_analogy": true}], "energy_above_that_mixture_meV_per_atom": 31}, "structure": {"cell": {"a": 16.786, "b": 8.115, "c": 6.949, "beta": 107.43}, "sites": [["Fr", "4i", 0.2678, 0, 0.8325], ["U", "2a", 0, 0, 0], ["U", "4h", 0, 0.2587, 0.5], ["S", "4i", 0.0869, 0, 0.3932], ["S", "4i", 0.4031, 0, 0.5329], ["S", "8j", 0.0854, 0.2237, 0.883]], "relaxed_in": "r²SCAN+rVV10", "before_relaxation": {"source": "a guess, made by putting other elements into another crystal's structure, with its cell estimated from like compounds, by learned potentials and a fit to DFT's volumes", "space_group": "C2/m", "cell": {"a": 16.766, "b": 8.257, "c": 7.048, "beta": 107.61}, "sites": [["Fr", "4i", 0.2677, 0, 0.8254], ["U", "2a", 0, 0, 0], ["U", "4h", 0, 0.2568, 0.5], ["S", "4i", 0.086, 0, 0.3949], ["S", "4i", 0.4048, 0, 0.536], ["S", "8j", 0.0865, 0.2229, 0.8803]]}}, "notes_on_the_results": {"notes": ["Through its 6 S, each U shares edges with 4 U. That count leaves out Fr.", "The formation energy is relative to bcc Fr (a calculated form, as the solid has never been made), α-U and orthorhombic S₈.", "The relaxed crystal is itself among the listed phases, one built by analogy with a form of Cs₂U₃S₈."]}, "run_times": {"relaxation_and_ground_state": ["r²SCAN+rVV10 single point, 2 runs (13 atoms): 4.7 min (24 k-points, spin-polarised) and 6.3 min (48 k-points, light settings) on 4 vCPUs.", "r²SCAN+rVV10 single point, 23 runs (spin-polarised): from 33 s (13 atoms, 48 k-points, light settings) to 10 min (26 atoms, 30 k-points, light settings) on 16 vCPUs, summing to 63 min.", "r²SCAN+rVV10 single point (26 atoms, 48 k-points, spin-polarised): 17 min on 32 vCPUs (Intel Xeon).", "r²SCAN+rVV10 relaxation, 2 runs (spin-polarised, 9 steps): 3.1 min (13 atoms, 48 k-points) and 13 min (26 atoms, 30 k-points) on 16 vCPUs (AMD EPYC).", "r²SCAN+rVV10 single point, with its SCF unconverged (26 atoms, 48 k-points, spin-polarised): 16 min on 16 vCPUs (Intel Xeon).", "r²SCAN+rVV10 single point with band energies, 4 runs (26 atoms, spin-polarised): from 3.3 min (18 k-points, bands at 9 k-points) to 16 min (48 k-points, bands at 80 k-points) on 16 vCPUs, summing to 36 min.", "r²SCAN+rVV10+SOC single point with band energies, 2 runs (26 atoms, 18 k-points): 34 min (bands at 9 k-points) and 57 min (with a search for the band edges over many further k-points) on 16 vCPUs.", "Together these used 69 vCPU-hours."]}}